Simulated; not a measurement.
{"formula": "WOCl4", "space_group": "I4", "property": "the electronic and static permittivities, Born charges and optical vibrations at Γ", "method": {"name": "the dielectric response, starting from the crystal as relaxed in PBEsol", "program": "our DFT code", "run_in": "PBEsol", "as_run": ["Our DFT code calculated the response to a field and the vibrations at Γ by perturbation theory in PBEsol, for the relaxed crystal."], "by_quantity": ["birefringence: PBEsol, of the electrons alone, at long wavelengths; in size", "refractive index: PBEsol, of the electrons alone, at long wavelengths"], "in_general": "Perturbation theory gives the electronic permittivity and, except in most magnets, the Born charges. Where it can't take the ground state's functional, another stands in. Harmonic vibrations give the ions' part. Against measurements, r²SCAN's electronic permittivity was typically 5% off (HSE06's 2%), at worst 31% high or 66% low, and the top frequency 3%. Across 120 crystals, r²SCAN's static permittivity was typically 4% off below 20, and 21% above. Our DFT code gives the electrons' response and force constants. A repeat uses VASP. Our own scripts take slopes where runs give only forces or Berry phases, impose symmetry and sum rules, find the modes, and apply Gonze and Lee's formulas."}, "notes": ["Our DFT code calculated the response to a field and the vibrations at Γ by perturbation theory in PBEsol, for the relaxed crystal."], "structure": {"cell": {"a": 8.824, "c": 3.883}, "sites": [["W", "2a", 0, 0, 0], ["O", "2a", 0, 0, 0.4498], ["Cl", "8c", 0.0662, 0.7512, 0.9302]], "relaxed_in": "PBEsol", "starting_structure": "a measured one from the Crystallography Open Database"}, "values": {"electronic_permittivity": 3.96, "static_permittivity": 5.6, "refractive_index": 1.991, "birefringence": 0.017, "lowest_optical_vibration_at_Γ_in_cm⁻¹": 48, "highest_vibration_at_Γ_without_the_longitudinal_shift_in_cm⁻¹": 780, "highest_vibration_at_Γ_with_the_longitudinal_shift_in_cm⁻¹": 884}, "notes_on_the_results": {"notes": ["Electronic permittivity ε∞, with the ions held: 3.94 in the plane of a and b and 4.01 along c, with a mean of 3.96. Well below the gap and above the vibrations, the mean gives a refractive index of 1.991, and the birefringence is 0.017, with the higher index for a field along c.", "Born charges in e, as means over directions: W +5.76 (principal values +5.20, +5.20 and +6.89), O −2.21 (principal values −5.54, −0.54 and −0.54), Cl −0.89 (principal values −1.94, −0.40 and −0.32). For a shift and a field along c they are +6.89, −5.54 and −0.34.", "Static permittivity, with the ions free and the cell held: 5.34 in the plane of a and b and 6.03 along c, with a mean of 5.57. Of the 1.61 that the ions add to the mean, 0.38 comes from the vibration at 780 cm⁻¹ (kinetic energy 94% O), 0.37 from that at 338 cm⁻¹ (68% O, 22% W and 11% Cl) and 0.29 from that at 156 cm⁻¹ (59% Cl and 40% W). The lowest vibration that adds 0.1 or more is at 132 cm⁻¹ (86% Cl and 11% W), and adds 0.23. The polar vibrations' mean frequency, weighted by what each adds and taken over inverse squares, is 224 cm⁻¹. That leaves out those under 132 cm⁻¹, which together add only 0.06.", "Optical vibrations at Γ, without the longitudinal shift, in cm⁻¹: 48*, 97, 121* (×2), 132* (×2), 156*, 203, 326, 338* (×2), 361* (×2), 389*, 780*. Those marked * are infrared-active. The lowest one's kinetic energy is 100% Cl, and the highest one's 94% O. With the field that a long polar wave brings, the highest frequency in any direction is 884 cm⁻¹."]}, "run_times": {"this_calculation": ["Our DFT code, PBEsol DFPT Γ-point phonons, permittivity and Born charges with their ground state (6 atoms, 160 k-points, further k-points of its own for the field's response): 28 s on 16 vCPUs (AMD EPYC)."]}}